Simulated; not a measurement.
{"formula": "La2FeIr4Ge3", "space_group": "P-4m2", "property": "relaxed structure and formation energy", "method": {"name": "r²SCAN", "program": "our DFT code", "known_error": "On magnetic metals in our tests, it missed measured formation enthalpies by 0.08 eV per atom and volumes by 2% on average. Its competing phases and elements may have used any of our builds. Put on one zero, their energies agreed within 0.13 meV per atom in nine of ten, but about one magnetic run in fifty ended in another state."}, "notes": ["A learned potential took the relaxation's first steps, and DFT finished it. No distortion of lower symmetry was looked for, except any that an order of spins or orbitals brings, so the crystal may be unstable against one.", "The values with spin–orbit coupling rest on a further run, with no atom moved and the spins started along c. All the others leave it out. In our tests on six compounds, our DFT code and VASP differed by 0.01 eV per atom on average in the coupling's effect on the formation energy.", "The hull is built from a list of measured and predicted phases of these elements, in the same method. Most of those were relaxed by a learned potential and then loosely by DFT, which in a few left the potential's cell as it was.", "In our tests the cohesive energies of 22 transition metals missed by 0.4 eV per atom on average, and a compound carries its elements' errors in proportion.", "The states at the Fermi level are averaged over about 0.1 eV.", "A label such as Ir1 counts that element's sites, in the structure's order.", "Our list of phases has no other structure of this formula, so none was compared.", "r²SCAN puts the magnetic metals Cr, Fe and Co too low in energy beside many of their compounds, so one that has been made can seem unstable, most of all where that element is among its competing phases. In our tests, the formation energies of CoSb, Co₂P, Zr₂Co, HfCo₂, FeGe, FeSi and Cr₃Si lay about 0.1 to 0.2 eV per atom above measured ones, but those of Pt's alloys with Cr or Fe (CrPt₃, FePt, FePt₃ and Fe₃Pt) lay about as far below.", "r²SCAN can give a metal moments that are too large, or that the real one lacks, and can choose the wrong order."], "values": {"formation_energy_eV_per_atom": -0.776, "energy_above_hull_meV_per_atom": 10, "cohesive_energy_eV_per_atom": 6.04, "band_gap_eV": 0.0, "states_at_fermi_level_per_eV_per_atom": 0.52, "unenhanced_sommerfeld_coefficient_mJ_per_K2_per_mol_of_atoms": 1.22, "density_g_per_cm3": 11.86, "volume_Å3_per_atom": 18.49, "magnetic_order": "antiferromagnetic", "kind_of_order_is_decided_in_this_method": true, "net_moment_μB_per_formula_unit": 0.0, "formation_energy_with_spin_orbit_eV_per_atom": -0.765, "band_gap_with_spin_orbit_eV": 0.0, "states_at_fermi_level_with_spin_orbit_per_eV_per_atom": 0.57, "dimensions_of_bonding": 3, "is_polar": false, "nearest_neighbours_Å": {"Ir–Ge": 2.49, "Fe–Ir": 2.5, "La–Ir": 3.24}, "neighbours": {"La": "8 Ir (4 at 3.24 and 4 at 3.35 Å), 6 Ge (4 at 3.25 and 2 at 3.32 Å) and 2 Fe at 3.32 Å [1 more Ge at 3.93 Å]", "Fe": "4 Ir at 2.50 Å, 4 Ge at 3.00 Å and 4 La at 3.32 Å", "Ir1 and Ir2": "4 Ge at 2.50 Å, 4 Ir at 3.00 Å and 4 La at 3.35 Å", "Ir3": "3 Ge (1 at 2.49 and 2 at 2.50 Å), 2 Fe at 2.50 Å and 4 La at 3.24 Å", "Ge1": "4 Ir at 2.50 Å, 4 Fe at 3.00 Å and 4 La at 3.32 Å [distorted cuboctahedron]", "Ge2": "5 Ir (1 at 2.49 and 4 at 2.50 Å) and 4 La at 3.25 Å"}, "lowest_mixture_of_other_formulas": [{"formula": "LaIr2Ge2", "space_group": "P4/nmm", "share_of_atoms": 0.442, "formation_energy_eV_per_atom": -0.869, "structure_is_from": "the Materials Project"}, {"formula": "LaIr2Ge", "space_group": "I4_1/amd", "share_of_atoms": 0.308, "formation_energy_eV_per_atom": -0.871, "structure_is_by_analogy": true}, {"formula": "La3Ir4Ge4", "space_group": "Immm", "share_of_atoms": 0.127, "formation_energy_eV_per_atom": -0.922, "structure_is_by_analogy": true}, {"formula": "Fe13Ir3", "space_group": "P4/mmm", "share_of_atoms": 0.123, "formation_energy_eV_per_atom": -0.133, "structure_is_by_analogy": true}], "energy_above_that_mixture_meV_per_atom": 10}, "structure": {"cell": {"a": 4.238, "c": 10.297}, "sites": [["La", "2g", 0, 0.5, 0.2477], ["Fe", "1a", 0, 0, 0], ["Ir", "1c", 0.5, 0.5, 0.5], ["Ir", "1d", 0, 0, 0.5], ["Ir", "2g", 0, 0.5, 0.8714], ["Ge", "1b", 0.5, 0.5, 0], ["Ge", "2g", 0, 0.5, 0.6294]], "relaxed_in": "r²SCAN", "before_relaxation": {"source": "a calculated one from the Alexandria database", "space_group": "P-4m2", "cell": {"a": 4.245, "c": 10.404}, "sites": [["La", "2g", 0, 0.5, 0.2444], ["Fe", "1a", 0, 0, 0], ["Ir", "1c", 0.5, 0.5, 0.5], ["Ir", "1d", 0, 0, 0.5], ["Ir", "2g", 0, 0.5, 0.8693], ["Ge", "1b", 0.5, 0.5, 0], ["Ge", "2g", 0, 0.5, 0.6295]]}}, "notes_on_the_results": {"notes": ["The formation energy is relative to double hcp La, ferromagnetic bcc Fe, fcc Ir and diamond Ge."]}, "run_times": {"relaxation_and_ground_state": ["The learned potential PET-OMat, first guess at the structure, which DFT may not use (10 atoms): 9 s on 4 vCPUs (AMD EPYC).", "Our DFT code, r²SCAN single point, 5 runs (10 atoms): from 17 s (64 k-points, spin-polarised) to 41 s (432 k-points, spin-polarised, light settings) on 4 vCPUs (AMD EPYC), summing to 2.4 min.", "Our DFT code, r²SCAN single point, 11 runs (spin-polarised): from 16 s (10 atoms, 512 k-points, light settings) to 1.9 min (40 atoms, 128 k-points, light settings) on 16 vCPUs (AMD EPYC), summing to 7.8 min.", "Our DFT code, r²SCAN relaxation, 2 runs (spin-polarised): 18 s (10 atoms, 196 k-points, 5 steps) and 47 s (20 atoms, 100 k-points, 6 steps) on 16 vCPUs (AMD EPYC).", "Our DFT code, r²SCAN single point with band energies (20 atoms, 243 k-points, bands at 65 k-points, spin-polarised): 57 s on 16 vCPUs (AMD EPYC).", "Our DFT code, r²SCAN single point with density of states (20 atoms, 75 k-points, 600-point k-mesh for the density of states, spin-polarised): 23 s on 16 vCPUs (AMD EPYC).", "Our DFT code, r²SCAN+SOC single point with density of states (20 atoms, 75 k-points, 600-point k-mesh for the density of states): 81 s on 16 vCPUs (AMD EPYC).", "Together these used 3.2 vCPU-hours."]}}